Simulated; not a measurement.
{"formula": "KLiTiSe3", "space_group": "C2/c", "property": "Bader charges", "method": {"name": "r²SCAN+rVV10, with Bader's analysis of the density", "program": "our DFT code", "known_error": "In our tests on over 100 crystals, our DFT code's and VASP's mean charges of an element differed by 0.01 e in the median, and by about 0.3 e at most, in perchlorates, where our DFT code's match a calculation with all the electrons."}, "notes": ["A Bader charge is not an oxidation state: in a salt it's usually smaller, and in an alloy it also counts how the atoms share the space.", "Our own script averages the atoms' charges, and gives any maximum of the density on a bond between two like atoms of a non-metal or metalloid to those atoms."], "caution": "The crystal's structure or ground state is in some doubt; see the notes after the results.", "structure": {"cell": {"a": 6.908, "b": 13.101, "c": 6.748, "beta": 102.41}, "sites": [["K", "4e", 0, 0.2473, 0.25], ["Li", "4e", 0, 0.9283, 0.25], ["Ti", "4e", 0, 0.5569, 0.25], ["Se", "4e", 0, 0.7351, 0.25], ["Se", "8f", 0.2415, 0.4617, 0.5067]], "relaxed_in": "r²SCAN+rVV10", "starting_structure": "a calculated one, made by putting other elements into a structure from the Materials Project or the Crystallography Open Database and relaxing it with the learned potential PET-OMat"}, "values": {"mean_charges_e": {"K": 0.83, "Li": 0.89, "Ti": 1.72, "Se": -1.15}, "mean_basin_volumes_Å3": {"K": 21.6, "Li": 3.8, "Ti": 10.4, "Se": 37.8}}, "ground_state": {"method": "r²SCAN+rVV10", "program": "our DFT code", "energy_above_hull_meV_per_atom": 17, "magnetic_order": "none"}, "notes_on_the_results": {"notes": ["The remaining notes are on the crystal's structure and ground state.", "At its size, the gap in r²SCAN+rVV10 is typically 20 to 40% too narrow, by our tests, and can be under half the real one."]}, "run_times": {"this_property": ["Our DFT code, r²SCAN+rVV10 single point with Bader charges (12 atoms, 135 k-points): 12 s on 16 vCPUs (AMD EPYC)."]}}